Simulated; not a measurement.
{"formula": "Sn6SiO8", "space_group": "P6_3mc", "property": "spontaneous polarisation and its reversal", "method": {"name": "r²SCAN, by the Berry phase along a path from a relaxed non-polar structure, at 0 K", "program": "The DFT code, with our own scripts for that structure, the path, the branch and the barrier", "known_error": "The error of these figures isn't known, since our tests against measurement counted no such run."}, "notes": ["Of two far references that were found, DFT was given only the one that a learned potential, PET-OMat, chose after relaxing each itself. No value here is the potential's.", "The search can miss a real ferroelectric, as in our tests it did NaNO₂, which reverses by turning its groups.", "Where a cation has a lone pair, as Pb, Bi and Sn can, r²SCAN can greatly overstate the polar distortion, as it did in PbTiO₃ and Sn₂P₂S₆.", "The values leave out spin–orbit coupling.", "The remaining notes are on the crystal's structure and ground state.", "The gap in r²SCAN is typically 20 to 30% too narrow, by our tests."], "caution": "Some of these results are doubtful; see the notes after them.", "values": {"spontaneous_polarisation_μC_per_cm2": null, "switching_barrier_upper_bound_meV_per_atom": null, "polar_well_depth_upper_bound_meV_per_atom": null, "ideal_switching_field_upper_bound_MV_per_cm": null}, "structure": {"cell": {"a": 7.321, "c": 11.847}, "sites": [["Sn", "6c", 0.1723, 0.8277, 0], ["Sn", "6c", 0.4941, 0.5059, 0.2425], ["Si", "2b", "1/3", "2/3", 0.499], ["O", "2b", "1/3", "2/3", 0.3601], ["O", "2b", "1/3", "2/3", 0.9781], ["O", "6c", 0.1933, 0.8067, 0.1744], ["O", "6c", 0.4559, 0.5441, 0.546]], "relaxed_in": "r²SCAN", "starting_structure": "a measured one from the Crystallography Open Database"}, "ground_state": {"method": "r²SCAN", "program": "dft", "energy_above_hull_meV_per_atom": 45, "magnetic_order": "none"}, "notes_on_the_results": {"notes": ["This run failed a check, so its figures are only in these notes, as calculated, and aren't given as values. The route that was found is so long and so high that it says little of the crystal's own polarisation.", "The polarisation came out as 37.7 μC/cm², along −c. The polarisation is the change from the reference, a non-polar structure halfway to the reversed crystal, on the one branch that the Berry phase follows over 11 points of a path from there to the crystal, which are interpolated and not relaxed. It is the charge that this route carries, and one that moves other atoms, or turns whole molecules, can give another size or the opposite sign.", "Relaxed with its symmetry held, the reference has space group P-31c, and came out 311 meV per atom above the crystal.", "With its own axes and origin, it has a = 8.041 Å and c = 10.582 Å, with Sn at 12i (0.0791, 0.3885, 0.6028), Si at 2c (1/3, 2/3, 0.25), O at 4f (1/3, 2/3, 0.6044), O at 6h (0.4466, 0.5534, 0.25) and O at 6h (0.858, 0.142, 0.25).", "From the reference to the crystal, the crystal's sites move along the polarisation by Sn1 −0.26, Sn2 +0.35, Si +1.49, O1 −1.06, O2 +0.01, O3 −0.59 and O4 +0.93 Å, measured from the mean of the O atoms.", "Barrier to reversal: at most 345 meV per atom, at 56% of the way from the crystal to the reference. The points between the two are interpolated and not relaxed, so the hump may be far smaller or absent on a better path, and another route could be easier. Without the hump, the barrier would be the reference's own height.", "Ideal switching field: at most 150 MV/cm, from the path's steepest slope of the energy against the polarisation, with the whole crystal turning over at once. Real crystals switch at far lower fields, by moving the walls between domains, if they don't break down first.", "The path has a gap at every point that was calculated, and the reference's is 0.68 eV.", "The search found only far references, which take a large shear, or a shift of over 1.2 Å for some atom or 0.56 Å as a root mean square. A real crystal may well not switch by so long a route.", "A path with a barrier of over 300 meV per atom doesn't show that a field could reverse the crystal."]}, "run_times": {"this_property": ["The learned potential PET-OMat, screening of polarisation-switching paths (30 atoms, 2 paths): 34 s on 4 vCPUs (AMD EPYC).", "r²SCAN relaxation, 3 runs (30 atoms): from 12 s (48 k-points, 4 steps) to 27 s (32 k-points, 12 steps) on 16 vCPUs (AMD EPYC), summing to 51 s.", "r²SCAN single point with band energies, 2 runs (30 atoms, 48 k-points): 9 s (bands at 9 k-points) and 21 s (bands at 51 k-points) on 16 vCPUs (AMD EPYC).", "r²SCAN single point with Berry-phase polarisation, 11 runs (30 atoms, 48 k-points): 2.3 to 3.0 min each on 4 vCPUs (AMD EPYC), summing to 31 min.", "Together these used 2.5 vCPU-hours."]}}